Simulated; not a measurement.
{"formula": "Eu(SCN)2", "space_group": "C2/c", "property": "lattice thermal conductivity", "of": {"temperature_K": 300}, "method": {"name": "the phonons' Boltzmann equation with three-phonon, four-phonon and isotope scattering but none by spins, and wave-like tunnelling between branches, on forces from r²SCAN", "program": "The DFT code, phono3py 4.13 and FourPhonon 1.3, with our own scripts for the force constants", "known_error": "In our tests near 300 K, some in PBEsol, crystals that were too anharmonic for this method or had imaginary modes came out at 0.3 to 4 times the measured value."}, "notes": ["The forces are those of the ferromagnetic state that was calculated, at 0 K. Heat that the spins carry is left out, and so is their scattering of phonons. That scattering would lower the lattice's part, above all where the spins are disordered. In our test at 300 K, MnF₂, MnO and MnTe, and NiO and Fe₂O₃ with a U, came out at 0.7 to 1.4 times their measured conductivities, but Cr₂O₃ at 3.4 times.", "Wavevectors q are in the reciprocal axes of the conventional cell.", "The remaining notes are on the crystal's structure and ground state.", "r²SCAN can make the volume of a compound of divalent Eu 5% too small.", "r²SCAN puts europium's filled 4f states too high, so the real gap may be much wider than r²SCAN's.", "r²SCAN can choose the wrong magnetic order, or give one to a crystal that really has none."], "caution": "Some of these results are doubtful; see the notes after them.", "structure": {"cell": {"a": 9.819, "b": 6.549, "c": 8.029, "beta": 90.67}, "sites": [["Eu", "4e", 0, 0.0933, 0.25], ["C", "8f", 0.1178, 0.361, 0.8963], ["N", "8f", 0.0579, 0.2183, 0.9477], ["S", "8f", 0.2021, 0.4467, 0.3228]], "relaxed_in": "r²SCAN", "starting_structure": "a measured one from the Crystallography Open Database"}, "values": {"conductivity_W_per_m_K": null}, "ground_state": {"method": "r²SCAN", "program": "dft", "energy_above_hull_meV_per_atom": 199, "magnetic_order": "ferromagnetic"}, "notes_on_the_results": {"notes": ["The conductivity isn't settled, since the calculation gives its phonons a mean width of 10.4% of their frequencies, which is too wide for the method, whose limit is 8%. That width may be the method's error, since the crystal has stiff bonds, with phonons up to 2104 cm⁻¹, and where such bonds swing, as in a molecular ion, this method can overstate four-phonon scattering. Without four-phonon scattering, whose calculated rates are unsure once they are so high, the mean width would be 2.2%. The fitted force constants give no imaginary phonon.", "The solution itself came to 1.09 W/(m K), as a mean over directions. That and the figures below may be far off, and count as no values. In our tests, crystals that were too anharmonic mostly came out at 0.4 to 0.9 times their measured conductivities, but CuI at 4 times. The force constants were fitted to the forces in 100 randomly displaced supercells, with Born charges found by perturbation theory with PBEsol+U, on the crystal as relaxed in that, with a U of 8.8 eV on Eu.", "By direction, the solution came to 1.04 W/(m K) along a, 1.14 along b and 1.08 along c, and its principal values are 0.79, 1.14 and 1.32. The lowest lies 43° from a.", "The heat capacity is 1.69 MJ/(m³ K). In displacements as large as classical thermal motion's, the cubic forces are 18% of the harmonic ones. The strongest bonds set that figure, which says little of a loosely held atom. Over all the modes, most of which carry little heat, the phonons' widths are on average 10.4% of their frequencies, and would be 2.2% without four-phonon scattering. Four-phonon collisions make 35% of the scattering of those that carry the heat.", "Half of the heat is carried by phonons below 33 cm⁻¹, and nine tenths below 82, in a spectrum that reaches 2104 and whose widest gap runs from 809 to 2061. Half is carried by free paths of over 21 nm, in modes that hold 0.48% of the heat capacity. Half is carried by phonons that are faster than 2.2 km/s, and half by those that live longer than 8.2 ps. These medians follow whichever modes still carry the heat, so more scattering can raise them.", "By frequency, in steps of 20 cm⁻¹ from zero, the shares of the heat are 21, 46, 19, 4, 2, 2 and 3%, with 3% above 140. By branch, counted from the lowest at each wavevector, the first 6 carry 29, 30, 25, 4, 1 and 1%, and the other 36 together 10%.", "These are the 8 modes with the largest shares of the heat on this mesh of 630 wavevectors, each with its number of equivalent wavevectors, its frequency, speed and lifetime, and their joint share: branch 3 at q = (0, 1/9, 1/7), ×4, 34 cm⁻¹, 4.0 km/s, 13 ps, 3.8%; branch 3 at q = (0, 0, 1/7), ×2, 24 cm⁻¹, 4.0 km/s, 22 ps, 3.6%; branch 3 at q = (0, 1/9, 0), ×2, 22 cm⁻¹, 3.8 km/s, 20 ps, 2.9%; branch 3 at q = (1/5, 0, 0), ×2, 25 cm⁻¹, 3.7 km/s, 16 ps, 2.8%; branch 2 at q = (0, 0, 1/7), ×2, 15 cm⁻¹, 2.5 km/s, 41 ps, 2.8%; branch 1 at q = (0, 0, 1/7), ×2, 11 cm⁻¹, 2.0 km/s, 59 ps, 2.5%; branch 2 at q = (0, 1/9, 0), ×2, 18 cm⁻¹, 3.0 km/s, 24 ps, 2.1%; branch 1 at q = (0, 1/9, 1/7), ×4, 18 cm⁻¹, 2.5 km/s, 18 ps, 2.1%. The modes nearest Γ also stand for the longer waves that the mesh misses, so their shares, and those of the lowest frequencies, depend on the mesh. The four-phonon rates are sampled at random, so the lifetime and share of a mode that is scattered mostly that way can be far off.", "It would be 74% higher without four-phonon scattering, the same with one isotope of each element, and the same by relaxation times. The rise without four-phonon scattering is more than those collisions' share suggests, partly since it rests on modes with little other scattering, which are sampled coarsely. Tunnelling between modes gives 22% of it, or 0.24 W/(m K), which is left out of the shares of the heat above. Our own correction for the longest sound waves, which phono3py's mesh samples poorly, gives 13% of the conductivity. In grains of 100 nm, whose walls scatter every phonon, it is 0.89 W/(m K), or 82% as much. That includes 0.24 W/(m K) of tunnelling, which was calculated again with the walls' scattering added to the modes' widths. Of the heat in those grains, tunnelling aside, half is carried below 36 cm⁻¹ and nine tenths below 112, and the lowest three branches carry 78%. With tunnelling, the conductivity within such a grain is 0.86 W/(m K) along a, 0.96 along b and 0.84 along c. Tunnelling isn't calculated again for the mean values without four-phonon scattering and with one isotope of each element, but is held at 0.24 W/(m K).", "By the fitted force constants, the lowest optical mode at Γ is 44 cm⁻¹, moving the atoms mostly along a, with 86% of its kinetic energy on Eu and 12% on S; and the lowest mode of the waves that double the cell, at q = (0, 0, 1/2), is 34 cm⁻¹, moving the atoms mostly along a, with 74% of its kinetic energy on Eu and 17% on S. Under 40 cm⁻¹ the fit can be off by tens of cm⁻¹, and can hide a weak instability. A mode can be low because its atoms are heavy, so these shares needn't show which atom is held most loosely.", "At 300 K its phonons are strongly damped. Heat then also shifts their frequencies, which is left out, and can change the value by a third or more. The widths and the four-phonon share may be too high, and the conductivity too low, since the crystal has stiff bonds, with phonons up to 2104 cm⁻¹, and where such bonds swing, as in a molecular ion, this method can overstate four-phonon scattering.", "A separate calculation of its harmonic spectrum, by frozen waves, found no imaginary mode at its own wavevectors."]}, "run_times": {"this_property": ["Drawing of randomly displaced supercells: 2 s on 4 vCPUs (AMD EPYC).", "r²SCAN single point, 104 runs (spin-polarised): from 14 s (42 atoms, 2×2×2 k-mesh) to 74 s (70 atoms, 18 k-points) on 16 vCPUs, summing to 47 min.", "PBEsol+U single point (14 atoms, 45 k-points, spin-polarised): 7 s on 4 vCPUs (AMD EPYC).", "PBEsol+U single point (14 atoms, 144 k-points, spin-polarised): 11 s on 16 vCPUs (Intel Xeon).", "PBEsol+U relaxation (14 atoms, 45 k-points, spin-polarised, 6 steps): 11 s on 16 vCPUs (AMD EPYC).", "PBEsol+U single point with band energies, 3 runs (14 atoms, 144 k-points, spin-polarised): from 11 s (bands at 11 k-points) to 17 s (bands at 106 k-points) on 16 vCPUs (AMD EPYC), summing to 43 s.", "PBEsol+U DFPT permittivity and Born charges with their ground state (14 atoms, 48 k-points, further k-points of its own for the field's response, spin-polarised): 27 s on 16 vCPUs (AMD EPYC).", "phono3py and FourPhonon, phonon Boltzmann transport with three-phonon scattering and randomly sampled four-phonon processes, after a fit of force constants to given forces (14 atoms, 630 three-phonon q-points): 9.7 min on 16 vCPUs (Intel Xeon).", "Together these used 15 vCPU-hours."]}}